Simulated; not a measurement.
{"formula": "ZnInGaO4", "space_group": "R3m", "property": "point defect", "of": {"defect": "Fe on Zn's site"}, "method": {"name": "r²SCAN supercell at one k-point, searched from several starting structures in PBEsol, corrected for its size, and set against HSE06's band edges", "program": "VASP 6.6.1, with our DFT code for the band edges and the permittivity, and pydefect 0.10.1 for the correction", "known_error": "Twenty-nine levels of Ti to Cu, nearly all in tetrahedral semiconductors, were 0.2 eV from measured ones on average, but both in gaps of over 3.5 eV were 0.8 too high; formation energies were 0.5 eV off for Schottky and Frenkel pairs, nearly all in halides, and a like calculation of neutral oxygen vacancies was 0.8 eV off."}, "notes": ["Charges from +4 to −2 were calculated, in a supercell of 63 atoms whose images lie 9.9 Å apart. There, at one mean-value k-point, away from Γ, VASP relaxed 38 defect structures with PBEsol, and then, with r²SCAN, the best at each charge that the defect held. A relaxation stops, often at its first step in the second functional, once it is predicted to gain under 4 meV more in the first or 8 meV in the second, and that gain is counted. One that runs out of steps may have up to 50 meV left. The size correction (after Kumagai and Oba) uses a static permittivity of 9.4 to 13.0 by axis.", "An electron that might trap itself beside it wasn't sought. Only the nearest neighbours are listed, so longer bonds may be left out.", "The remaining notes are on the crystal's structure and ground state.", "The gap of an oxide of Zn, Cd, In or tetravalent Sn in r²SCAN is often half the real one."], "caution": "Some of these results are doubtful; see the notes after them.", "values": {"stable_charges": null, "transition_levels": null, "formation_energy_with_fermi_level_at_valence_band_top_eV": null, "formation_energy_with_fermi_level_in_mid_gap_eV": null}, "structure": {"cell": {"a": 3.311, "c": 25.764}, "sites": [["Zn", "3a", 0, 0, 0], ["In", "3a", 0, 0, 0.2157], ["Ga", "3a", 0, 0, 0.4316], ["O", "3a", 0, 0, 0.0977], ["O", "3a", 0, 0, 0.3553], ["O", "3a", 0, 0, 0.5074], ["O", "3a", 0, 0, 0.9235]], "relaxed_in": "r²SCAN", "starting_structure": "a calculated one from the Materials Project"}, "ground_state": {"method": "r²SCAN", "program": "our DFT code", "energy_above_hull_meV_per_atom": 22, "magnetic_order": "none"}, "notes_on_the_results": {"notes": ["The band edges are HSE06's, by our DFT code, 3.0 eV apart. Aligned by the mean electrostatic potential, HSE06's valence-band top lies 0.96 eV below r²SCAN's, and its conduction-band bottom 0.29 eV above r²SCAN's, whose gap is 1.76 eV with the supercell's settings. Unless it is said below, a deep level stays put while those edges move, so its depth changes by that edge's shift.", "The defect's levels aren't settled, since at a charge of 0 a run didn't finish or didn't settle.", "The study goes on without counting those runs of the defect, so none of the numbers below is settled. As the Fermi level rises through the gap, the defect's charge goes from +2 to +1, then 0. (+2/+1) lies 0.57 eV above the valence-band top and 2.44 eV below the conduction-band bottom. (+1/0) isn't settled: at a charge of 0, a state that holds its electron may be missing. It isn't known whether the defect can turn negative.", "At a charge of +1, with five unpaired electrons and 84% of the atoms' spin on one Fe, it has 4 O at 1.92 Å, where Zn had 4 O at 1.99 Å. At a charge of +2, with four unpaired electrons and 83% of the atoms' spin on one Fe, it has 5 O at 1.81 to 2.07 Å, where Zn had 4 O at 1.99 Å.", "Formation energy, not settled: −1.21 eV with the Fermi level in mid-gap (−3.28 eV at the valence-band top and 0.26 eV or less at the conduction-band bottom), under the conditions of growth that favour the defect most, with chemical potentials, counted from the elements at 0 K, of 0.00 eV for Fe and −0.41 eV for Zn, in equilibrium with elemental Fe, solid In₂O₃ from the Materials Project, solid ZnGa₂O₄ from the Materials Project and solid Fe₃O₄ from the Materials Project. Where the energy is below zero, the defect would form until it had moved the Fermi level. These energies put the crystal 22 meV per atom above its competing phases of other formulas, which is within the functional's error, so it is taken as level with them, which narrows the chemical potentials' range or fixes them.", "At a charge of +2 the defect can capture an electron from the conduction-band bottom, which frees 2.44 eV. Its luminescence isn't settled, since its levels aren't, so these numbers are only for information. The atoms then move, by 2.1 amu^½ Å in mass-weighted distance, and give 0.98 eV to phonons, so the emission peaks at 1.47 eV. Of that relaxation, 0.28 eV is the correction for the cell's size, mostly for the ions' polarisation beyond it. The motion and its forces are only those within the cell. By the forces that set off that motion, the phonons' mean energy is 67 meV, and so the Huang–Rhys factor is 14. That makes the band 0.60 eV wide at half its height in the cold, and 0.65 eV at 300 K. The two states' parabolas cross 0.55 eV up, which is the classical barrier to capture without light. Any error in HSE06's gap passes into these energies.", "At a charge of 0 at least one starting structure didn't settle, or rearranged the whole cell, and is left out. Where Fe has a partly filled d or f shell, its levels are less sure, since r²SCAN misplaces such a shell.", "These further numbers aren't settled. By r²SCAN's own states, at +4, +3, +2, +1, 0 and −2, (+1/0) lies 1.32 eV inside the conduction band."]}, "run_times": {"this_property": ["Our DFT code, r²SCAN single point (7 atoms, 121 k-points): 4 s on 4 vCPUs (AMD EPYC).", "Our DFT code, HSE06 single point with band energies (7 atoms, 121 k-points, bands at 3 k-points): 31 s on 16 vCPUs (AMD EPYC).", "Our DFT code, r²SCAN single point with band energies (7 atoms, 432 k-points, bands at 4 k-points): 5 s on 4 vCPUs (AMD EPYC).", "Our DFT code, r²SCAN DFPT Γ-point phonons, permittivity and Born charges with their ground state (7 atoms, 256 k-points, 256-point k-mesh for the density and further k-points of its own for the field's response): 15 s on 16 vCPUs (AMD EPYC).", "pydefect, finite-size charge corrections, 42 runs: 2 to 3 s each on 4 vCPUs (AMD EPYC), summing to 87 s.", "Its runs, timed or not, include those on the perfect crystal, and any on an element, but not those behind its hull of competing phases."]}}